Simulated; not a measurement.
{"subject": "Segregation of Ag to the coincidence interface of Ru(0001) with β-Si3N4(0001)", "series": ["Guests at the coincidence interface of Ru(0001) with β-Si3N4(0001), in which the guest changes", "Ag at the interfaces of Ru (hcp), in which the other material or the faces that meet changes"], "method": "Plane-wave PAW r²SCAN, at a cutoff of 510 eV, with no spin–orbit coupling, zero-point energy or entropy. The periodic cell has 318 sites and one guest for every 1.58 nm² of the interface, 13.5 Å from its images. Its size is fixed, and its second interface, whose atoms are held, is 12.5 Å away across the Ru. The learned potential PET-MAD proposed forms at the interface from 33 starts. r²SCAN relaxed 7 of those forms, mostly the likeliest to be lowest. The perfect crystal, in a cell of 96 sites, was searched likewise. The starts had the guest both on sites and in holes, and an atom that it replaces goes to the perfect crystal. A guest beside a vacancy wasn't tried, and a large one may lie lower there. Nor was it tried on the sites of the Si3N4 or inside that, where it may lie lower. Relaxations ran to 0.015 eV/Å, looser than the program's default, on 2 k-points with a Gaussian smearing of 0.25 eV. Each energy is a single point on 16 k-points, at a smearing of 0.15 eV, with a search for lower electronic states, extrapolated to no smearing. In those the program solves a few k-points and interpolates to the rest, which isn't its default, and the search's trials take a coarser mesh. The other cells' meshes are about as dense. The other methods are such single points on r²SCAN's lowest structures, scaled to their own volume of Ru: PBEsol (480 eV, lengths × 0.9954) and RPBE (480 eV, lengths × 1.0116). Neighbours are an element's atoms up to 1.25 times as far as its nearest. A segregation energy is a form's energy less that of the guest's lowest form in the perfect crystal, so a negative one means that the interface binds it. Whether the guest would dissolve or precipitate isn't tested.", "known_errors": "In our tests on 6 cases at interfaces, twice the area moved the lowest segregation energy by 0.04 eV on average (8% of the mean size, and at most 0.11 eV), and the change in the work of separation by 0.07 eV on average (8% of the mean size, and at most 0.18 eV). Harder searches on other potentials found a form over 0.05 eV lower, in the bulk or at the interface, in none of 20 random cases, and on the faces in 4 of 20. None of those tests had a compound wire or SiO2. ", "lab_check": "Too few measurements could be compared to pass or fail our segregation energies at interfaces. Against the only one, a loosely measured enthalpy at Al's interface with Al₂O₃, r²SCAN bound the guest too weakly, by 57% of the measured size.", "clean_interface": {"method": "r²SCAN", "surface_cells_of_wire_and_partner": [25, 3], "angle_between_their_shortest_lattice_vectors_deg": 30.0, "wire_strain_percent": 0, "partner_principal_strains_percent": [2.6, 2.6], "wire_thickness_A": 12.5, "partner_thickness_A": 12.0, "wire_atoms_in_a_full_layer": 25, "wire_atoms_added_at_the_interface": 0, "wires_outer_layers": [{"atoms": 25, "spacing_from_the_partners_first_layer_A": 2.01}], "pairs_across_the_interface": {"Ru-N": {"shortest_A": 2.09, "within_2.6_A": {"pairs_per_nm2": 11.4, "mean_A": 2.26}}, "Ru-Si": {"shortest_A": 2.3, "within_3.08_A": {"pairs_per_nm2": 17.1, "mean_A": 2.69}}}, "work_of_separation_J_m2": 2.63, "work_of_parting_one_layer_within_the_wire_J_m2": 5.14, "found_by": "learned potentials' searches over translations and the number of the wire's atoms, with the lowest forms relaxed in r²SCAN. The orientation and termination were chosen, and the interface was kept sharp."}, "in_the_perfect_crystal": [{"form": "in place of Ru", "r²SCAN": {"site_without_the_guest": {"neighbours": "12 Ru at a mean 2.67 Å", "Voronoi_volume_A3": 13.5}, "guest_to_neighbours_A": {"Ru": [2.69, 2.69, 2.69, 2.69, 2.7, 2.7, 2.74, 2.74, 2.74, 2.74, 2.74, 2.74]}, "guest_Voronoi_volume_A3": 14.2, "largest_move_of_the_host_A": 0.06, "guest_Bader_charge_e": -0.11, "guest_Hirshfeld_moment_muB": 0.0}, "PBEsol": {"guest_Hirshfeld_moment_muB": 0.0}, "RPBE": {"guest_Hirshfeld_moment_muB": 0.0}}], "at_the_interface": [{"form": "in place of Ru, 1.0 Å from the plane (the roomiest site)", "such_places_per_nm2": 1.89, "r²SCAN": {"site_without_the_guest": {"neighbours": "9 Ru at a mean 2.66 Å, 4 N at a mean 3.35 Å and 2 Si at a mean 3.29 Å", "Voronoi_volume_A3": 15.1}, "guest_off_that_site_A": 0.36, "guest_to_neighbours_A": {"Ru": [2.68, 2.71, 2.77, 2.79, 2.79, 2.82, 2.85, 2.87, 2.91], "Si": [2.77, 3.24], "N": [2.85, 2.9, 3.33, 3.35]}, "guest_Voronoi_volume_A3": 15.9, "largest_move_of_the_host_A": 0.07, "guest_Bader_charge_e": 0.03, "guest_Hirshfeld_moment_muB": 0.0, "segregation_energy_eV": -1.54}, "PBEsol": {"guest_Hirshfeld_moment_muB": 0.0}, "RPBE": {"guest_Hirshfeld_moment_muB": 0.0}}, {"form": "in place of Ru, 1.0 Å from the plane", "such_places_per_nm2": 0.63, "r²SCAN": {"site_without_the_guest": {"neighbours": "9 Ru at a mean 2.62 Å and 4 N at a mean 3.22 Å", "Voronoi_volume_A3": 15.0}, "guest_off_that_site_A": 0.46, "guest_to_neighbours_A": {"Ru": [2.69, 2.69, 2.69, 2.78, 2.78, 2.78, 2.92, 2.92, 2.92], "N": [2.83, 2.96, 2.96, 2.96], "Si": [3.41, 3.41, 3.41, 4.04, 4.04, 4.04]}, "guest_Voronoi_volume_A3": 16.1, "largest_move_of_the_host_A": 0.07, "guest_Bader_charge_e": 0.09, "guest_Hirshfeld_moment_muB": 0.0, "segregation_energy_eV": -1.36}}, {"form": "in place of Ru, 1.0 Å from the plane", "such_places_per_nm2": 1.89, "r²SCAN": {"site_without_the_guest": {"neighbours": "1 N at a mean 2.49 Å, 9 Ru at a mean 2.68 Å and 1 Si at a mean 2.62 Å", "Voronoi_volume_A3": 14.9}, "guest_to_neighbours_A": {"Si": [2.57], "N": [2.63, 3.16], "Ru": [2.65, 2.71, 2.75, 2.76, 2.81, 2.81, 2.85, 2.87, 2.88]}, "guest_Voronoi_volume_A3": 16.5, "largest_move_of_the_host_A": 0.25, "guest_Bader_charge_e": -0.01, "guest_Hirshfeld_moment_muB": 0.0, "segregation_energy_eV": -1.16}}, {"form": "in place of Ru, 1.0 Å from the plane", "such_places_per_nm2": 1.89, "r²SCAN": {"site_without_the_guest": {"neighbours": "1 N at a mean 2.15 Å and 9 Ru at a mean 2.68 Å", "Voronoi_volume_A3": 14.2}, "guest_off_that_site_A": 0.35, "guest_to_neighbours_A": {"N": [2.21], "Ru": [2.72, 2.73, 2.74, 2.75, 2.75, 2.77, 2.89, 2.92, 2.95]}, "guest_Voronoi_volume_A3": 15.9, "largest_move_of_the_host_A": 0.24, "guest_Bader_charge_e": 0.11, "guest_Hirshfeld_moment_muB": 0.0}}, {"form": "interstitial, 1.5 Å from the plane, towards the Si3N4", "such_places_per_nm2": 1.89, "r²SCAN": {"nearest_site_of_the_clean_cell_A": 2.49, "guest_to_neighbours_A": {"N": [2.51, 2.56, 2.6, 2.63, 2.66, 2.7], "Ru": [2.73, 2.94, 3.35], "Si": [2.78, 2.81, 2.89, 2.9, 2.95, 3.04]}, "guest_Voronoi_volume_A3": 15.9, "largest_move_of_the_host_A": 0.16, "guest_Bader_charge_e": 0.44, "guest_Hirshfeld_moment_muB": 0.0}}, {"form": "in place of Ru, 0.9 Å from the plane", "such_places_per_nm2": 1.89, "r²SCAN": {"site_without_the_guest": {"neighbours": "2 N at a mean 2.61 Å, 2 Si at a mean 2.66 Å and 9 Ru at a mean 2.70 Å", "Voronoi_volume_A3": 13.4}, "guest_to_neighbours_A": {"Si": [2.51, 2.86], "N": [2.58, 2.77], "Ru": [2.66, 2.68, 2.7, 2.71, 2.73, 2.8, 2.8, 2.83, 2.92]}, "guest_Voronoi_volume_A3": 14.5, "largest_move_of_the_host_A": 0.23, "guest_Bader_charge_e": -0.05, "guest_Hirshfeld_moment_muB": 0.0}}, {"form": "in place of Ru, 1.0 Å from the plane (the tightest site)", "such_places_per_nm2": 1.89, "r²SCAN": {"site_without_the_guest": {"neighbours": "1 N at a mean 2.09 Å, 1 Si at a mean 2.44 Å and 9 Ru at a mean 2.68 Å", "Voronoi_volume_A3": 12.8}, "guest_to_neighbours_A": {"N": [2.15], "Si": [2.44], "Ru": [2.62, 2.68, 2.69, 2.72, 2.75, 2.78, 2.79, 2.84, 2.89]}, "guest_Voronoi_volume_A3": 13.8, "largest_move_of_the_host_A": 0.17, "guest_Bader_charge_e": 0.01, "guest_Hirshfeld_moment_muB": 0.0}}], "lowest_form": {"segregation_energy_eV": {"r²SCAN": -1.54, "PBEsol": -1.48, "RPBE": -1.46}, "agreement": "The methods agree on the sign. In r²SCAN, PBEsol and RPBE the interface binds the guest. They span 0.08 eV, or 5% of the largest."}, "cohesion": {"method": "The cell is parted between its two materials by 13 Å of vacuum, with a dipole correction, and relaxed. The change in the work of separation is the guest's energy on the faces less that in its lowest form at the interface (Rice and Wang's measure), so a positive one strengthens it and a negative one embrittles it. This is ideal brittle parting, with no plasticity, and it matters only as far as the guest gathers there. r²SCAN relaxed 7 of the potential's forms on the faces. The two materials stay joined at the cell's second interface.", "lab_check": "This sort missed its lab check, of the sign of a guest's effect on adhesion. With the guest in the lowest form that counted on either face, r²SCAN (in some cases r²SCAN+rVV10) had the right sign in 12 of 13 cases where it lowers a measured adhesion, and in 6 of 11 where it raises one (3 of 11 before we found values on oxides' faces unsound, and stopped counting them). With the guest kept on the wire's face those were 9 of 13 and 9 of 11. Most of the measurements are loose, and a bare face can be far more reactive than a real one.", "doubts": ["Some of these results are doubtful; see the notes after them."], "with_the_guest_on_the_face_of_the_wire": {"form": "added, 2.3 Å beyond the outermost plane of the face of Ru", "r²SCAN": {"guest_to_neighbours_A": {"Ru": [2.75, 2.75, 2.75]}, "largest_move_of_the_host_A": 0.03, "guest_Bader_charge_e": 0.04, "guest_Hirshfeld_moment_muB": 0.0, "change_in_work_function_eV": -0.32, "segregation_energy_eV": -1.92}, "PBEsol": {"guest_Hirshfeld_moment_muB": 0.0}, "RPBE": {"guest_Hirshfeld_moment_muB": 0.0}, "change_in_work_of_separation_eV_per_guest": {"r²SCAN": -0.38, "PBEsol": -0.32, "RPBE": -0.65}, "at_this_coverage": {"r²SCAN": {"J_m2": -0.04, "percent_of_the_clean_work": -1.5}}, "agreement": "The methods agree on the sign. In r²SCAN, PBEsol and RPBE it lowers the work of separation of the interface. They span 0.33 eV, or 51% of the largest."}, "with_the_guest_on_the_face_of_the_other_material": {"form": "added, 0.2 Å beyond the outermost plane of the face of Si3N4", "r²SCAN": {"guest_to_neighbours_A": {"N": [2.35, 2.36, 2.43], "Si": [2.72, 2.87, 2.93, 3.27, 3.3, 3.3]}, "largest_move_of_the_host_A": 0.35, "guest_Bader_charge_e": 0.5, "guest_Hirshfeld_moment_muB": 0.05, "change_in_work_function_eV": -0.23, "segregation_energy_eV": -1.41}, "PBEsol": {"guest_Hirshfeld_moment_muB": 0.06}, "RPBE": {"guest_Hirshfeld_moment_muB": 0.05}, "change_in_work_of_separation_eV_per_guest": {"r²SCAN": 0.13, "PBEsol": 0.25, "RPBE": 0.2}, "at_this_coverage": {"r²SCAN": {"J_m2": 0.01, "percent_of_the_clean_work": 0.5}}, "agreement": "The methods agree on the sign. In r²SCAN, PBEsol and RPBE it raises the work of this parting, which isn't the easiest. They span 0.12 eV, or 48% of the largest."}, "notes_on_the_results": {"doubts": ["So its faces are metastable, and the value of a guest that disturbs them is unsure by up to about 0.7 eV.", "The bare Si3N4 is rough and soft. "]}}, "structure": {"about": "The lowest form at the interface, relaxed in r²SCAN, in Å, from the guest outwards. The interface is normal to z.", "cell": [[13.522, 0.0, 0.0], [-6.761, 11.71, 0.0], [0.0, 0.0, 24.551]], "atoms": "Ag 0.00 0.00 0.00; Ru 1.35 2.30 -0.32; Ru -1.52 -2.23 -0.32; Ru -2.75 0.11 -0.35; Si 1.70 -1.36 1.72; Ru 1.31 -2.43 -0.38; Ru -1.35 2.41 -0.36; Ru 2.81 0.00 -0.26; Ru 1.33 -0.71 -2.42; N 0.95 2.06 1.73; Ru -1.37 -0.72 -2.41; N -1.49 -1.78 1.73; Ru 0.00 1.61 -2.43; Si 0.40 1.09 3.02; N -1.35 0.83 2.93; N 1.14 -0.51 3.10; N 1.02 -3.00 1.76; Si -2.02 -0.81 3.02; Si -0.75 -3.33 1.72; Ru -0.08 -3.08 -2.38; Ru 2.70 1.59 -2.35; Ru -2.71 1.63 -2.40; N 3.40 -1.51 1.62; Si 1.95 3.45 1.73; Si -2.45 2.22 3.02; Ru -0.01 0.06 -4.51; N -3.56 2.22 1.71; Ru 3.99 -2.28 -0.30; Ru -3.95 2.48 -0.32; Ru -0.07 -4.71 -0.22; Ru 4.12 2.34 -0.25; Ru 4.00 -0.77 -2.45; Ru -2.76 -3.07 -2.36; Ru -4.06 -0.71 -2.40; Ru 2.71 -3.06 -2.46; Ru 0.12 4.76 -0.39; Ru -4.18 -2.31 -0.28; Ru 1.40 3.93 -2.40; Ru -1.36 3.96 -2.40; N -3.77 -0.64 3.11; Si -0.99 4.56 1.71; N 0.90 1.89 4.51; Si 1.61 -1.44 4.52; N -1.44 3.66 3.10; N -1.57 -1.65 4.51; Si -4.76 -0.71 1.71; N 0.78 4.82 1.75; Si 2.02 -4.50 1.68; Ru 1.33 -2.28 -4.53; Ru -1.38 -2.29 -4.52; Ru 2.69 0.06 -4.54; Ru -2.72 0.06 -4.53; Ru 1.36 2.40 -4.52; Ru -1.36 2.41 -4.53; Ru 2.74 -4.60 -0.49; N -1.34 -4.18 3.12; Ru 5.39 0.01 -0.49; Ru -2.79 -4.64 -0.25; N 2.98 3.36 3.13; Ru 2.79 4.71 -0.22; Ru -5.47 0.17 -0.39; Ru -2.66 4.81 -0.30; N 0.89 -3.06 4.51; Si 4.39 -1.63 3.04; Si -0.87 -3.26 4.54; N 3.37 -1.63 4.49; N 5.25 2.23 1.62; Si 1.95 3.31 4.54; Ru -1.39 -5.39 -2.34; Si -5.27 2.39 1.73; Si 0.40 1.03 5.93; N -3.40 2.26 4.51; N 1.13 -0.58 5.95; Ru 1.32 -5.42 -2.44; Ru 4.05 3.93 -2.34; Si 5.86 0.57 1.68; N -1.36 0.84 5.92; N 0.90 -5.85 1.62; Ru 5.40 1.65 -2.44; N -5.86 0.69 1.76; Ru -5.42 1.69 -2.40; Ru -4.05 4.00 -2.36; N 2.95 -4.49 3.14; N 5.40 -0.23 3.14; Si -2.07 -0.78 5.93; Si 4.72 3.13 3.02; Ru -0.03 -4.63 -4.50; Si -0.87 4.55 4.51; Ru -4.07 -2.27 -4.54; Ru 4.04 2.41 -4.51; Ru 4.06 -2.29 -4.55; Ru -4.06 2.42 -4.51; Ru 0.00 4.73 -4.53; N 0.89 4.73 4.51; Si -4.82 -0.60 4.52; Ru 5.40 -3.06 -2.37; Si 1.93 -4.49 4.54; N -3.46 -5.58 1.61; Si -2.41 -5.57 3.01; Si -2.40 2.26 5.93; Ru -1.35 -0.74 -6.67; Ru 1.36 -0.74 -6.68; Ru -0.01 1.63 -6.67; N 5.41 -3.07 2.98; Ru -2.71 -4.62 -4.52; Ru 2.70 -4.63 -4.53; Ru 5.39 0.06 -4.52; Ru -5.41 0.08 -4.53; Ru 2.71 4.73 -4.51; Ru -2.71 4.74 -4.54; N -3.83 -0.61 5.95; N -1.38 3.70 5.95; Ru 6.79 -2.23 -0.30; Ru 5.42 -4.68 -0.30; N 5.17 2.27 4.50; Ru 4.11 -5.41 -2.46; Ru 6.76 -0.73 -2.45; Ru -5.41 4.82 -0.25; Ru -6.81 2.50 -0.22; Si 4.67 -4.67 3.04; Si -5.15 2.46 4.54; N -5.70 3.33 3.12; Ru -0.01 -3.05 -6.66; Ru 2.69 1.62 -6.67; Ru -2.73 1.62 -6.66; N -1.37 -4.11 5.98; N 2.93 3.30 5.98; N -5.85 0.84 4.51; Si 5.91 0.66 4.54; Si 4.36 -1.64 5.93; N 0.91 1.87 7.38; Si 1.61 -1.45 7.39; N 5.07 -5.59 1.63; N -1.60 -1.65 7.38; Ru 2.69 -3.05 -6.69; Ru -2.71 -3.07 -6.68; Ru 4.04 -0.72 -6.70; Ru -4.09 -0.73 -6.68; Ru 1.33 3.96 -6.67; N -3.38 -5.53 4.49; Ru -1.36 3.98 -6.68; N 2.92 -4.51 5.97; N 5.39 -0.20 5.97; N 0.89 -3.07 7.42; Si -0.87 -3.26 7.42; Ru -6.74 3.98 -2.34; Si 4.69 3.12 5.93; N 7.76 -2.10 1.62; N 3.37 -1.62 7.36; Si 7.16 -2.90 3.04; Si 1.94 3.31 7.42; N -3.39 2.29 7.37; Ru 5.40 -4.61 -4.57; Ru 6.73 -2.28 -4.56; Si -2.40 -5.54 5.93; Ru -6.77 2.42 -4.51; Ru -5.43 4.74 -4.52; N 5.40 -3.07 5.92; Si -6.38 4.95 3.02; Ru -1.36 -5.39 -6.68; Ru 1.35 -5.41 -6.69; Si -0.86 4.55 7.38; Ru 0.02 0.07 -8.73; Ru -5.42 1.61 -6.67; Ru 4.03 3.96 -6.68; Ru 5.39 1.62 -6.69; Ru -4.07 3.96 -6.68; N 5.17 -5.55 4.49; Si -4.83 -0.59 7.39; N 0.90 4.74 7.42; N -5.63 3.32 5.98; Si 0.40 1.02 8.80; Si 1.94 -4.49 7.42; Si 4.68 -4.68 5.92; N 1.12 -0.60 8.81; Ru 8.07 -3.00 -2.46; Ru 6.73 -5.39 -2.46; N -1.36 0.84 8.83; Si -2.09 -0.78 8.80; N 7.66 -2.03 4.49; Ru 5.40 -3.06 -6.70; Ru -2.72 0.03 -8.74; Ru -1.38 2.42 -8.74; Ru -1.36 -2.31 -8.82; Ru 2.69 0.08 -8.85; Ru 1.36 2.42 -8.82; Ru 1.37 -2.27 -8.87; N 5.17 2.26 7.38; Ru 8.07 -4.59 -0.50; Si -5.15 2.46 7.42; N -5.86 5.78 4.49; Si -2.40 2.27 8.80; Ru -8.12 4.74 -0.34; Si 5.90 0.65 7.42; N -5.87 0.84 7.42; Ru 4.05 -5.41 -6.70; Ru 6.76 -0.72 -6.68; N 7.87 -4.48 3.14; N -3.84 -0.59 8.82; N -1.36 3.70 8.81; Si 7.16 -2.88 5.92; N -3.39 -5.52 7.38; N -8.12 4.74 2.91; N -1.37 -4.11 8.87; N 2.93 3.30 8.87; Ru 0.04 -4.60 -8.80; Si 4.36 -1.64 8.79; Ru 4.01 -2.26 -8.85; Ru -4.05 -2.28 -8.84; Si -6.36 4.93 5.93; Ru 4.06 2.38 -8.82; Si 8.33 -5.28 1.68; Ru -4.08 2.41 -8.82; Ru -0.03 4.76 -8.87; Ru 2.70 -4.60 -8.76; Ru -6.76 3.95 -6.68; Ru 5.42 0.05 -8.76; Ru -2.74 -4.62 -8.82; Ru 2.65 4.78 -8.80; N 2.93 -4.50 8.86; Ru 8.11 -4.61 -4.53; N 5.40 -0.21 8.86; Ru -2.73 4.73 -8.84; Ru -5.42 0.03 -8.87; N 0.91 1.91 10.21; Ru -8.12 4.75 -4.56; Si 4.69 3.12 8.81; N -1.57 -1.66 10.21; Si 1.58 -1.47 10.27; N 5.16 -5.55 7.36; Si -2.40 -5.54 8.81; N 5.40 -3.07 8.81; N 7.67 -2.03 7.36; N 3.33 -1.66 10.20; N 7.89 -4.49 5.97; Ru -1.34 -0.76 -10.77; N 0.87 -3.09 10.40; Si -0.89 -3.27 10.35; Ru 0.02 1.66 -10.77; Ru 6.74 -5.42 -6.69; Si 8.38 -5.36 4.54; Ru 8.11 -3.05 -6.70; Si 4.68 -4.68 8.79; N -3.42 2.27 10.21; N -5.64 3.32 8.86; Ru 1.34 -0.71 -10.93; Si 1.96 3.30 10.35; N -5.85 5.78 7.38; N -8.12 4.74 5.92; Ru 9.48 -5.41 -2.45; Ru -2.76 1.62 -10.77; Si -0.83 4.54 10.27; Ru 0.01 -3.07 -10.87; Ru -6.78 2.35 -8.80; Si -4.83 -0.55 10.27; Ru 5.40 -4.67 -8.85; Ru 6.79 -2.26 -8.85; Ru -5.41 4.76 -8.83; Ru 2.69 1.73 -10.94; Si 1.95 -4.47 10.34; N 0.92 4.74 10.40; Ru 4.03 -0.63 -10.90; Ru 1.33 3.98 -10.87; Si 0.43 1.01 11.61; N 1.11 -0.54 11.60; Ru -4.05 -0.73 -10.93; Ru -2.62 -3.11 -10.94; N 5.21 2.23 10.21; Si 7.16 -2.88 8.79; Ru -1.37 3.95 -10.93; N -1.36 0.84 11.61; Ru 2.70 -3.10 -10.99; Si -5.15 2.49 10.35; Si -2.11 -0.80 11.61; Si 5.90 0.63 10.34; Si -6.36 4.93 8.81; N -5.88 0.86 10.40; Si -2.40 2.31 11.61; N -3.44 -5.55 10.21; Ru -1.28 -5.39 -10.78; Ru 4.00 4.02 -10.78; N -3.79 -0.61 11.60; N -1.40 3.67 11.60; Ru -5.43 1.60 -10.87; Ru 1.34 -5.42 -10.97; Ru 5.39 1.63 -10.97; Ru -4.15 3.90 -10.94; Si 8.37 -5.35 7.42; Ru 5.40 -3.06 -10.82; Si 4.29 -1.69 11.63; N 2.98 3.10 11.77; N -1.57 -4.05 11.77; N 7.88 -4.49 8.86; N 5.21 -5.56 10.20; Ru 9.45 -5.40 -6.70; Ru 8.08 -4.63 -8.76; Ru 3.97 -5.47 -10.90; Ru -8.12 4.74 -8.79; Ru 6.72 -0.71 -10.99; N 7.65 -1.98 10.20; N -8.12 4.74 8.84; N 2.99 -4.45 11.77; Si 4.74 3.01 11.68; N 5.41 -0.29 11.77; N -5.85 5.84 10.21; N 5.40 -3.06 11.58; Si -2.53 -5.54 11.68; Ru -6.80 3.89 -10.78; Si 4.76 -4.71 11.63; N -5.49 3.47 11.77; Si 7.15 -2.79 11.63; Ru 8.19 -3.10 -10.90; Ru 6.78 -5.38 -10.99; Si -6.30 5.04 11.68; Si 8.34 -5.35 10.34; N 7.80 -4.46 11.77; N -8.12 4.74 11.61; Ru 9.47 -5.40 -10.97"}, "run_times": ["relaxations with the learned potential PET-MAD, which propose the guest's sites, 3 runs (96 to 318 atoms): 204 to 564 s each on 16 vCPUs (AMD EPYC).", "r²SCAN relaxation, 4 runs (96 to 97 atoms): 80 to 2,133 s each on 8 vCPUs (AMD EPYC, Intel Xeon).", "r²SCAN single point, with a search for lower electronic states, in the DFT code, 2 runs (96 atoms): 664 to 1,054 s each on 8 vCPUs (AMD EPYC).", "PBEsol stresses of the perfect crystal, for its lattice, in the DFT code (2 atoms): 13 s on 16 vCPUs (AMD EPYC).", "PBEsol single point, with a search for lower electronic states, in the DFT code, 2 runs (96 atoms): 578 to 582 s each on 8 vCPUs (AMD EPYC).", "RPBE stresses of the perfect crystal, for its lattice, in the DFT code (2 atoms): 13 s on 16 vCPUs (AMD EPYC).", "RPBE single point, with a search for lower electronic states, in the DFT code, 2 runs (96 atoms): 476 to 588 s each on 8 vCPUs (AMD EPYC).", "r²SCAN relaxation, 9 runs (318 to 319 atoms): 288 to 713 s each on 16 vCPUs (AMD EPYC, Intel Xeon).", "r²SCAN single point, with a search for lower electronic states, in the DFT code, 2 runs (318 atoms): 98 to 161 s each on one H200.", "r²SCAN single point, with a search for lower electronic states, in the DFT code, 7 runs (318 to 319 atoms): 1,511 to 2,476 s each on 32 vCPUs (AMD EPYC, Intel Xeon).", "PBEsol single point, with a search for lower electronic states, in the DFT code, 4 runs (318 to 319 atoms): 56 to 112 s each on one H100.", "PBEsol single point, with a search for lower electronic states, in the DFT code, 2 runs (318 atoms): 62 to 79 s each on one H200.", "RPBE single point, with a search for lower electronic states, in the DFT code, 4 runs (318 to 319 atoms): 61 to 107 s each on one H100.", "RPBE single point, with a search for lower electronic states, in the DFT code, 2 runs (318 atoms): 68 to 84 s each on one H200.", "r²SCAN relaxation (318 atoms): 30 s on one H200.", "r²SCAN relaxation, 8 runs (318 to 319 atoms): 20 to 50 s each on one H100.", "r²SCAN single point, with a search for lower electronic states, in the DFT code, 4 runs (318 to 319 atoms): 155 to 261 s each on one H100."]}